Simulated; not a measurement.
{"formula": "RbTaO3", "space_group": "C2/m", "property": "refractive index and optical absorption", "method": {"name": "r²SCAN by independent particles, moved to HSE06's gap, without excitons, local fields, phonons or spin–orbit coupling", "program": "dft", "known_error": "In our tests on 54 crystals with direct gaps over 1.2 eV, it missed the refractive index measured below the gap by 3% on average, while Abbe numbers were about a quarter too high, and absorption near the edge was often only half the measured."}, "notes": ["The onsets share the error of HSE06's gap. In our tests on 35 oxides of early transition metals to which it gave over 4 eV, HSE06's gap was always wider than the measured one, mostly an edge of absorption, by 1.0 eV on average.", "Coordinates of k are in the reciprocal axes of the conventional cell.", "The remaining notes are on the crystal's structure and ground state.", "In a wide-gap oxide of Ti, V, Nb, Ta, Mo or W, the gap in r²SCAN is typically 0 to 15% below the measured edge of absorption, by our tests."], "values": {"refractive_index_at_long_wavelengths": 1.86, "electronic_permittivity": 3.46, "refractive_index_at_589_nm": 1.9, "refractive_index_at_589_nm_by_polarisation": {"at 18° from c": 1.89, "at 23° from a": 1.9, "along b": 1.9}, "birefringence_at_long_wavelengths": 0.013, "birefringence_at_589_nm": 0.013, "abbe_number": 35, "onset_of_direct_absorption_at_1_per_μm_eV": 5.33, "onset_above_band_gap_eV": 0.17, "onset_of_direct_absorption_at_10_per_μm_eV": 5.52, "direct_absorption_at_589_nm_per_μm": 0, "efficiency_of_an_ideal_solar_cell_0.5_μm_thick_by_direct_absorption_percent": 0.0}, "structure": {"cell": {"a": 9.614, "b": 8.52, "c": 8.169, "beta": 95.06}, "sites": [["Rb", "4g", 0, 0.234, 0], ["Rb", "4i", 0.3382, 0, 0.2608], ["Ta", "4h", 0, 0.1894, 0.5], ["Ta", "4i", 0.2604, 0, 0.6959], ["O", "4i", 0.1227, 0, 0.448], ["O", "4i", 0.3315, 0, 0.909], ["O", "8j", 0.1135, 0.34, 0.3977], ["O", "8j", 0.1197, 0.1672, 0.7111]], "relaxed_in": "r²SCAN", "starting_structure": "a measured one from the Crystallography Open Database"}, "ground_state": {"method": "r²SCAN", "program": "dft", "energy_above_hull_meV_per_atom": 0, "magnetic_order": "none"}, "notes_on_the_results": {"notes": ["Every transition is moved up by 1.06 eV, which makes the least direct gap 5.26 eV, as in HSE06. The band gap in HSE06 is 5.17 eV, and without phonons nothing is absorbed between the two.", "The transition across r²SCAN's least direct gap, at a point near k = (0, 0.7, 0), is weak: its Kane energy 2|p|²/m is 0.03 eV, as a mean over polarisations. The first transition at that point whose mean Kane energy is 1 eV or more lies 0.61 eV higher.", "Some polarisation reaches 1 per μm at 5.30 eV, and at 5.71 eV all of them do, a spread of 0.41 eV. The first polarisation lies at 42° from a and the last nearly perpendicular to the ab plane, 58° apart. In between, the strongest absorption falls back to 0.96 per μm, at 5.44 eV.", "Up to 12 eV, the mean ε₂, smoothed, has peaks of 5.6 at 6.6 eV and 3.4 at 10.5 eV."]}, "run_times": {"this_property": ["HSE06 single point with band energies (20 atoms, 18 k-points, bands at 6 k-points): 28 s on 16 vCPUs (AMD EPYC).", "r²SCAN single point with independent-particle optics, 2 runs (20 atoms, 60 k-points): 30 s (1 k-point for the optics, 58 empty bands) and 9.3 min (88 empty bands) on 4 vCPUs (AMD EPYC).", "Together these used 47 vCPU-minutes."]}}